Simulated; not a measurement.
{"step": "ZrCp2Cl2* + AlI2* → ZrCp2Cl* + AlClI2*", "abbreviations": {"Cp": "cyclopentadienyl, C5H5"}, "face": "D0₂₃-ZrAl₃(110)", "about": "Part of a network of reactions for the thermal atomic layer deposition of ZrAl3 on itself. The slab was cut from the crystal at rev-vdW-DF2's lattice (a = 4.007, c = 17.296 Å), and is 8.6 Å thick, with its lowest 57% of atoms held and Al outermost. In rev-vdW-DF2 it had the lowest surface energy of 26 endings of 5 low-index faces that aren't polar, each in its smallest cell, at chemical potentials midway between those of the film's equilibria with its two neighbouring solids. In rev-vdW-DF2's tests of this slab with Cl, CO and an adatom, a finer k-mesh than the energies' moved an energy of adsorption by up to 0.03 eV (1.9%), a wider cell (where the site was the same) by 0.01 eV (0.7%), and more held layers by 0.05 eV (3.6%), where the percentages are of those energies' mean size. The film is taken to be this form of the crystal, though it may grow in another, or be amorphous.", "method": "Plane-wave PAW DFT in our DFT code. rev-vdW-DF2 made the structures and vibrations, from starts that learned potentials proposed, and r²SCAN+rVV10, optB88-vdW and RPBE are single points on those structures. optB88-vdW is close kin to rev-vdW-DF2, so their agreement shows little, and RPBE has no dispersion, so it binds large fragments too weakly. A star marks what is adsorbed. Each fragment is alone in its cell on a clean face, where a film that grows is crowded and rough. Energies are electronic, with no zero-point energy unless they say so. The slab is Al110Zr30, with its lowest 80 atoms held, in a cell of 2.45 nm² by 30 Å, with a dipole correction. Its k-mesh is 2×2 shifted for structures and 2×2 shifted for energies, which are extrapolated from a Gaussian smearing of 0.2 eV. Each energy had a search for lower electronic states. rev-vdW-DF2's also tested for a magnet, and the other methods have spin only where it found one. Wavenumbers are with the slab held still, so by the reduced mass the stretch of a bond to one of its atoms is too low, by up to about half where that atom is much the lighter. Reactants and products are each at their lowest found, and apart, from runs that aren't among those timed here. For a metal complex that any cycle doses, a whole silane, H2, O2, O3 and N2O, that is only among the forms in which it lands from the gas. Atoms count as bonded within 1.22 times the sum of their covalent radii plus 0.1 Å, and hollows of different stacking aren't told apart.", "search": "The learned potential PET-MAD began 18 scans and 40 guesses with the bonds half made, and refined the lowest, which it also tried at 24 other places. Another learned potential climbed from 32 copies of the lowest tops. DFT tried 2 of the lowest paths, and a lower one may exist. Moves between sites and conformers are taken to be faster than the step. One calculator jumped between all these structures, which is the likely cause of any warning on its trajectory's energy.", "known_errors": ["Against 15 barriers of small molecules on Ru, Rh, Ir and NiAl, derived from measurements (three are those of functionals that match molecular beams, one of them RPBE), the mean absolute error was 0.41 eV (46% of the mean size) in rev-vdW-DF2, 0.50 (55%) in r²SCAN+rVV10, 0.35 (39%) in optB88-vdW and 0.16 (18%) in RPBE. On average rev-vdW-DF2 put the 7 from the gas 0.56 eV (77%) too low, the 5 splittings on the surface 0.29 eV (31%) too low and the 3 recombinations 0.28 eV (22%) too high. In rev-vdW-DF2, 29 differences between them of over 0.2 eV (0.87 on average) were 58% off, and 86% had the right sign. So rev-vdW-DF2 missed our pass mark (0.2 eV and 25%, with differences under 50% off and 85% right in sign). RPBE met it. Trends between faces are barely tested. No measured case had a halogen, a precursor or a large ligand, or was on Mo or a silicide.", "In all 26 whole reactions that were checked against tabulated enthalpies (of metal halides, carbonyls and RuO₄), all four methods put the way from the gaseous precursor to the film too far uphill, by a mean 1.6 to 1.9 eV a molecule (47% to 57% of the mean size). Their spread doesn't show this error, and how it's shared among the steps is unknown.", "A random 162 steps were searched again on PET-MAD alone, about three times as hard and from another seed. In rev-vdW-DF2 its top was over 0.1 eV lower (about 14% of a typical barrier) in 24, and that much higher in 11. Only 10 of the lower ones were converged saddles that lead to the products, and those were at most 0.5 eV lower.", "As a test of the program alone, VASP made r²SCAN+rVV10 single points on the same structures for 1099 steps of smaller fragments without spin. Its barriers differed from our DFT code's by a mean 0.004 eV (0.6% of their mean size), and by at most 0.03."], "outcome": "The top is a saddle that was converged on DFT's forces, with a negative curvature along its mode. DFT relaxations from its two sides gave the structures before and after it. Those could stop at 0.05 eV/Å, so either may be a shelf and no true minimum.", "top_above_the_reactants_eV": {"rev-vdW-DF2": -0.11, "r²SCAN+rVV10": -0.1, "optB88-vdW": -0.14, "RPBE": 0.49, "range": "0.63 eV, 300% of their mean size (0.04 eV without RPBE)"}, "reaction_energy_eV": {"rev-vdW-DF2": -0.46, "r²SCAN+rVV10": -0.42, "optB88-vdW": -0.43, "RPBE": -0.12, "range": "0.34 eV, 95% of their mean size (0.04 eV without RPBE)", "signs": "agree"}, "rates": {"about": "By transition-state theory, at kT/h over the highest in free energy of the top and the two sides, with no tunnelling, diffusion or count of equivalent paths. Where two fragments meet, a constant is per site, and is to be multiplied by both coverages. The adsorbate's atoms vibrate harmonically on a rigid slab, with imaginary modes and those under 50 cm⁻¹ raised to that, which understates the entropy of what is loosely bound.", "°C": [200, 300, 400], "forward": {"rev-vdW-DF2_zero_point_change_to_the_top_eV": 0.0, "rev-vdW-DF2_prefactor_over_the_top_at_300_°C_per_s": "6.5e+11", "log10_rate_constant_per_s": {"rev-vdW-DF2": [13.0, 12.8, 12.6], "r²SCAN+rVV10": [12.8, 12.7, 12.5], "optB88-vdW": [13.0, 13.0, 12.8], "RPBE": [6.6, 7.6, 8.2], "range": [6.4, 5.4, 4.6], "range_without_RPBE": [0.2, 0.3, 0.3]}}, "backward": {"rev-vdW-DF2_zero_point_change_to_the_top_eV": 0.01, "rev-vdW-DF2_prefactor_over_the_top_at_300_°C_per_s": "1.4e+12", "log10_rate_constant_per_s": {"rev-vdW-DF2": [8.4, 9.0, 9.5], "r²SCAN+rVV10": [8.7, 9.3, 9.7], "optB88-vdW": [8.7, 9.5, 9.9], "RPBE": [5.6, 6.7, 7.5], "range": [3.1, 2.8, 2.4], "range_without_RPBE": [0.3, 0.5, 0.4]}}}, "in_rev-vdW-DF2": {"apart": {"ZrCp2Cl2*": "Cl to 1 Al (×2)", "AlI2*": "Al to 4 Al and 1 Zr; I to 1 Al (×2)", "AlClI2*": "Al to 4 Al and 1 Zr; Cl to 1 Al; I to 1 Al (×2)", "ZrCp2Cl*": "Zr to 1 Al; Cl to 1 Al"}, "along_the_path": {"before": {"eV_against_the_top_on_the_structures_mesh": -0.06, "parting_Zr1–Cl23_Å": 2.75, "forming_Cl23–Al24_Å": 3.21, "bonded": "Zr to 1 Al; Cl to 1 Al (×2); Al to 4 Al and 1 Zr; I to 1 Al (×2)"}, "top": {"eV_against_the_top_on_the_structures_mesh": 0.0, "parting_Zr1–Cl23_Å": 3.14, "forming_Cl23–Al24_Å": 2.62, "bonded": "Zr to 1 Al; Cl to 1 Al (×2); Al to 4 Al and 1 Zr; I to 1 Al (×2)"}, "after": {"eV_against_the_top_on_the_structures_mesh": -0.24, "parting_Zr1–Cl23_Å": 4.07, "forming_Cl23–Al24_Å": 2.39, "bonded": "Zr to 2 Al; Cl to 1 Al (×2); Al to 4 Al and 1 Zr; I to 1 Al (×2)"}}, "at_the_top": {"bonds_to_the_slab_Å": {"Zr1–Al(s)": [3.04], "Cl22–Al(s)": [2.37], "Cl23–Al(s)": [2.37], "Al24–Zr(s)": [2.75], "Al24–Al(s)": [2.91, 2.94, 3.0, 3.06], "I25–Al(s)": [3.08], "I26–Al(s)": [2.96]}, "own_bonds_Å": {"Zr1–C2": 2.49, "Zr1–C4": 2.52, "C2–C4": 1.43, "Zr1–C6": 2.54, "C4–C6": 1.41, "Zr1–C8": 2.53, "C6–C8": 1.42, "Zr1–C10": 2.51, "C2–C10": 1.42, "C8–C10": 1.42, "Zr1–C12": 2.49, "Zr1–C14": 2.52, "C12–C14": 1.43, "Zr1–C16": 2.54, "C14–C16": 1.41, "Zr1–C18": 2.52, "C16–C18": 1.42, "Zr1–C20": 2.5, "C12–C20": 1.42, "C18–C20": 1.42, "Zr1–Cl22": 2.63, "Zr1–Cl23": 3.14, "Cl23–Al24": 2.62, "Al24–I25": 2.66, "Al24–I26": 2.72}, "bader_charge_e": -1.26, "bader_charges_e": {"Zr1": 1.77, "C2": -0.17, "C4": -0.15, "C6": -0.14, "C8": -0.14, "C10": -0.14, "C12": -0.16, "C14": -0.15, "C16": -0.14, "C18": -0.14, "C20": -0.14, "Cl22": -0.79, "Cl23": -0.86, "Al24": 0.9, "I25": -0.69, "I26": -0.69}, "work_function_eV": {"clean": 4.21, "with_it": 3.81}, "d_band_centre_of_the_bonded_atoms_when_clean_eV": 1.25, "largest_move_of_a_slab_atom_Å": 0.14, "wavenumbers_cm-1": "74i 22 31 36 41 49 53 59 66 67 72 78 86 90 117 140 144 149 153 196 206 222 252 264 270 277 291 301 317 346 591 598 598 602 785 793 798 804 806 815 827 830 830 834 881 891 898 901 998 1001 1010 1011 1047 1050 1053 1059 1122 1124 1243 1246 1352 1355 1363 1366 1419 1420 1429 1430 3104 3110 3114 3118 3137 3142 3147 3148 3156 3161", "structure_Å": "Zr1 0.00 0.00 3.16; C2 1.88 1.17 4.30; H3 2.76 0.59 4.57; C4 1.69 1.86 3.06; H5 2.38 1.87 2.22; C6 0.43 2.50 3.12; H7 -0.02 3.07 2.30; C8 -0.16 2.21 4.38; H9 -1.14 2.55 4.71; C10 0.74 1.40 5.11; H11 0.59 1.04 6.12; C12 0.47 -2.16 4.29; H13 1.49 -2.38 4.59; C14 -0.14 -2.52 3.05; H15 0.34 -3.03 2.22; C16 -1.48 -2.06 3.08; H17 -2.19 -2.13 2.25; C18 -1.71 -1.43 4.33; H19 -2.64 -0.97 4.65; C20 -0.51 -1.51 5.08; H21 -0.37 -1.15 6.10; Cl22 -2.32 1.01 2.43; Cl23 2.79 -1.19 2.36; Al24 5.11 -0.63 1.27; I25 5.57 1.56 2.71; I26 6.06 -2.70 2.76; Al(s) 0.22 -0.21 0.13; Al(s) -2.18 1.20 0.07; Al(s) 2.68 -1.76 0.05; Zr(s) 4.97 -0.69 -1.47; Al(s) 5.10 -3.25 0.01; Al(s) 4.89 2.01 -0.26; Al(s) 7.39 0.46 -0.35"}}, "notes": ["ZrCp2Cl2* is taken as it lands from the gas, with no full bond from its Zr to the slab. A form with one may be much lower, and may be the one in which it lands on another face.", "Whatever has over nine atoms other than H is in a wider cell than the rest. Each energy is taken against its own cell's clean slab.", "In rev-vdW-DF2, r²SCAN+rVV10, optB88-vdW the top lies below the reactants or the products, so the barrier is only the rise to the higher of those."], "notes_on_the_results": {"doubts": ["The minimum just before the top, with the reactants side by side, lies 0.17 eV below them apart, so the barrier from there is that much higher."]}, "run_times": ["a search for a fragment's poses with the learned potential PET-MAD (163 atoms): 2,046 s on 16 vCPUs (AMD EPYC).", "a search for a step's saddles with the learned potential PET-MAD (166 atoms): 2,406 s on 16 vCPUs (AMD EPYC).", "rev-vdW-DF2 search for a saddle and its ends in our DFT code, with the learned potential PET-MAD choosing the steps, 2 runs (166 atoms): 1,311 to 3,485 s each on 16 vCPUs (AMD EPYC).", "rev-vdW-DF2 relaxation of a slab in our DFT code (140 atoms): 65 s on 16 vCPUs (AMD EPYC).", "rev-vdW-DF2 single point on a slab in our DFT code, with a search for lower electronic states, 3 runs (140 to 166 atoms): 97 to 2,265 s each on 16 vCPUs (Intel Xeon).", "r²SCAN+rVV10 single point on a slab in our DFT code, with a search for lower electronic states, 2 runs (140 to 166 atoms): 175 to 206 s each on 16 vCPUs (AMD EPYC).", "optB88-vdW single point on a slab in our DFT code, with a search for lower electronic states, 2 runs (140 to 166 atoms): 56 to 117 s each on 16 vCPUs (AMD EPYC, Intel Xeon).", "RPBE single point on a slab in our DFT code, with a search for lower electronic states, 2 runs (140 to 166 atoms): 41 to 83 s each on 16 vCPUs (AMD EPYC).", "searches for saddles and their ends with a learned potential, and not DFT (166 atoms): 29 s on one shared H100.", "rev-vdW-DF2 force constants of an adsorbate by finite differences in our DFT code, 5 runs (166 atoms): 968 to 3,220 s each on 16 vCPUs (AMD EPYC, Intel Xeon)."]}